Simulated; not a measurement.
{"material": "CoSi on InGaP₂(001)", "family": "semiconductors under one contact", "design": {"semiconductor": "InGaP2", "face": "(001)", "contact": "CoSi"}, "name": "CoSi on InGaP₂(001)", "semiconductor": "InGaP2", "semiconductor_face": "(001)", "contact": "CoSi", "contact_structure": "FeSi type", "contact_space_group": "P2_13", "spin": "none, so any magnetic order is left out", "terminating_element": null, "segregated_element": null, "method": "Periodic cells of alternating semiconductor and contact, each with two interfaces and its own orientation of the contact, which takes the strain. The learned potential PET-MAD chose each cell's endings and arrangement. Our DFT code then relaxed all but the semiconductor's middle in r²SCAN (PAW, 480 eV). A barrier joins r²SCAN's Fermi level to the bulk's HSE06 band edges through the electrostatic potential in that middle, with spin–orbit coupling in the valence edge. It and the interface energy are means of the cell's two interfaces. The interface energy is against the bulk semiconductor and the strained contact, whose strain energy is the learned potential's, at the chemical potentials given, which are in the middle of any range that is left free, and against the pure element for any added atoms. That with no reservoir has each cell at the potentials that favour it least, of those that the two crystals allow with the difference between the two mixed elements held as given. A relaxation has settled once its forces are under 0.12 eV/Å and the next step promises under 0.03 eV, or once they are under 0.35 eV/Å and two steps have gained under 0.03 eV.", "check_against_measurements": {"summary": "The calculated electron barriers were compared with 84 published values, for cleanly laid metals and a few silicides on 16 semiconductors, and their difference between two semiconductors under one contact was 0.42 eV off (root mean square), or 0.38 eV without two partly finished cases. Diamond, SiC, GaN and ZnO were then set aside, as their barriers had been 0.6 to 1.2 eV off in separate checks of changing the contact, and on the other eleven it was 0.30 eV off, against 0.58 eV for predicting none, with barriers that were 0.16 eV too low on average, and nearly 0.4 eV on ZnS, ZnTe and CdTe. The difference between two contacts on one III–V crystal was worse than predicting none, and so was that between two nitrides or other such compounds on Si or Ge. On Ge, counting a later comparison, six of the seven contacts that were calculated under 0.35 eV measure 0.49 to 0.60. The ordered alloys, InAs, GaSb, AlSb, AlP, BP, BAs, BeTe, CdSe, the polar faces of CdS, compound contacts on any of these but Si and Ge, hole barriers, interface energies and the effect of changing the face are unchecked.", "properties": {"electron barrier": {"bar": "missed, with an error in a change of 0.42 eV, against a bar of 0.40 and 1.50 for predicting no change, once two partly finished cases are counted", "least_change_taken_as_resolved": "0.45 eV"}}, "failed": {"a barrier's change between two contacts on one III–V crystal": "an error in a change of 0.22 eV, against a bar of 0.40 and 0.17 for predicting no change", "a barrier's change between two nitrides or other such compounds on Si or Ge": "an error in a change of 0.36 eV, against a bar of 0.40 and 0.26 for predicting no change"}}, "notes": ["every interface is clean and at 0 K; the search lets the outer 3 to 4 Å of each crystal mix, which for a reactive metal can take up most or all of the contact, as that may be only 11 Å thick", "the search is short and can miss the lowest arrangement, and the barriers have no image lowering or band bending", "the k-mesh is shifted to leave out the zone's centre, so states at a band's very edge aren't sampled; a negative barrier means that the Fermi level lies in the band, and its size is rough", "VASP supplied the band edges' small steps from the k-mesh to the true extrema, and the spin–orbit shift", "the two mixed elements' chemical potentials differ as the energies of formation of InP and GaP do, or as nearly as the contact allows", "InGaP₂ is an ordered crystal, which stands for the alloy with equal parts"], "caution": "Some of these results are doubtful; see the notes after them.", "electron_barrier_eV": 0.82, "hole_barrier_eV": 0.91, "hse06_band_gap_eV": 1.73, "interface_energy_J_per_m2": null, "interface_energy_with_no_reservoir_J_per_m2": null, "values_are": "means over the cells", "cells_without_a_result": 0, "barrier_standard_error_eV": 0.13, "barrier_standard_error_is": "from the difference between a cell's two interfaces", "chemical_potentials_against_the_elements_eV": {"In": -0.35, "Ga": -0.64, "P": -0.35, "Co": -0.49, "Si": -0.49}, "cells": [{"contact_face": "(100)", "contact_strains_percent": [2.1, 2.1], "area_angstrom2": 80.1, "formula": "Co48Ga20In21P45Si46", "electron_barrier_eV": 0.85, "hole_barrier_eV": 0.89, "interface_energy_J_per_m2": null, "rough_electron_barriers_at_the_semiconductors_upper_and_lower_faces_from_the_field_in_its_middle_eV": [0.95, 0.74], "k_mesh": [4, 4, 1], "largest_force_eV_per_angstrom": 0.065, "relaxation_settled": true, "thickest_mixed_layer_angstrom": 0.9, "contact_atoms": 94, "contact_atoms_over_3.6_angstrom_from_the_semiconductors": 58, "structure_from_the_learned_potential": {"lattice_angstrom": [[4.002, 8.004, 0.0], [-8.004, 4.002, 0.0], [-1.304, -2.295, 37.575]], "species": ["Si", "Co", "Co", "Co", "Si", "Co", "Si", "Si", "Si", "Co", "Si", "Co", "Si", "Co", "Si", "Co", "Co", "Co", "Si", "Co", "Si", "Co", "Si", "Si", "P", "Si", "Co", "Co", "Si", "Co", "Co", "Si", "P", "P", "In", "P", "P", "In", "In", "In", "In", "In", "P", "P", "P", "P", "P", "Ga", "Ga", "Ga", "Ga", "Ga", "P", "P", "P", "P", "P", "In", "In", "In", "In", "In", "P", "P", "P", "P", "P", "Ga", "Ga", "Ga", "Ga", "Ga", "P", "P", "P", "P", "P", "In", "In", "In", "In", "In", "P", "P", "P", "P", "P", "Ga", "Ga", "Ga", "Ga", "Ga", "P", "P", "P", "P", "P", "In", "In", "In", "In", "In", "P", "P", "P", "P", "P", "Ga", "Ga", "Ga", "Ga", "Ga", "P", "P", "P", "P", "P", "Co", "Co", "Si", "Co", "Si", "Co", "Si", "Si", "Si", "Si", "Si", "Co", "Co", "Co", "Co", "Co", "Si", "Si", "Co", "Co", "Si", "Si", "Co", "Si", "Si", "Si", "Si", "Co", "Co", "Co", "Co", "Co", "Co", "Co", "Co", "Si", "Si", "Si", "Si", "Si", "Si", "Si", "Si", "Co", "Co", "Co", "Co", "Co", "Co", "Co", "Co", "Si", "Si", "Si", "Si", "Si", "Si", "Si", "Si", "Co", "Co", "Co", "Co"], "cartesian_positions_angstrom": [[-1.614, 9.674, -16.156], [-3.414, 8.008, -16.188], [0.576, 5.971, -16.152], [-5.44, 4.026, -16.17], [-3.591, 5.665, -16.111], [-1.449, 1.992, -16.144], [2.388, 7.641, -16.094], [0.404, 3.625, -16.052], [-1.314, 7.004, -15.311], [-5.579, 6.607, -15.309], [-3.36, 3.023, -15.29], [-3.584, 10.609, -15.286], [-5.34, 8.962, -15.23], [0.442, 8.562, -15.217], [-7.308, 5.04, -15.205], [-1.564, 4.512, -15.188], [-1.202, 10.423, -14.089], [-3.047, 6.399, -14.029], [-2.919, 8.818, -14.029], [2.815, 8.471, -14.02], [-4.896, 4.972, -13.955], [0.839, 4.391, -13.917], [0.998, 6.688, -13.861], [-0.981, 2.763, -13.786], [0.634, 9.424, -13.159], [-3.329, 11.357, -13.149], [-0.932, 7.834, -13.146], [-4.99, 9.8, -13.083], [-1.114, 5.439, -13.072], [-3.258, 3.678, -13.045], [-6.955, 5.71, -12.993], [-3.94, 7.63, -12.331], [1.854, 3.785, -11.989], [-5.455, 3.855, -11.924], [2.376, 7.983, -11.535], [-1.907, 4.161, -11.349], [-2.023, 7.982, -11.207], [-6.116, 5.853, -10.101], [1.978, 5.646, -10.032], [-1.995, 10.091, -9.87], [-1.897, 2.101, -9.809], [-2.06, 6.004, -9.66], [-4.056, 9.993, -8.384], [-4.169, 6.016, -8.341], [-3.973, 2.074, -8.347], [0.072, 5.973, -8.338], [0.079, 2.015, -8.281], [-4.036, 4.036, -7.007], [-4.006, 8.015, -7.032], [-0.025, -0.015, -7.034], [0.041, 4.02, -6.981], [0.036, 8.023, -7.064], [-6.032, 3.986, -5.714], [2.03, 4.011, -5.691], [1.999, 8.011, -5.721], [-2.004, 4.009, -5.729], [-1.98, 7.994, -5.756], [-2.001, 10.005, -4.164], [-6.003, 6.003, -4.164], [2.001, 6.003, -4.164], [-2.001, 2.001, -4.164], [-2.001, 6.003, -4.164], [0.0, 10.005, -2.616], [-4.002, 6.003, -2.616], [-4.002, 10.005, -2.616], [0.0, 2.001, -2.616], [0.0, 6.003, -2.616], [-4.002, 4.002, -1.308], [-4.002, 8.004, -1.308], [0.0, 0.0, -1.308], [0.0, 4.002, -1.308], [0.0, 8.004, -1.308], [-6.003, 4.002, 0.0], [2.001, 4.002, 0.0], [2.001, 8.004, 0.0], [-2.001, 4.002, 0.0], [-2.001, 8.004, 0.0], [-2.001, 10.005, 1.549], [-6.003, 6.003, 1.549], [2.001, 6.003, 1.549], [-2.001, 2.001, 1.549], [-2.001, 6.003, 1.549], [0.0, 10.005, 3.098], [-4.002, 6.003, 3.098], [-4.002, 10.005, 3.098], [0.0, 2.001, 3.098], [0.0, 6.003, 3.098], [-4.002, 4.002, 4.406], [-4.002, 8.004, 4.406], [0.0, 0.0, 4.406], [0.0, 4.002, 4.406], [0.0, 8.004, 4.406], [-6.007, 4.032, 5.677], [2.006, 4.015, 5.714], [1.984, 8.025, 5.736], [-1.984, 3.978, 5.708], [-1.998, 7.928, 5.73], [-2.057, 10.005, 7.147], [-5.93, 6.012, 7.26], [1.889, 6.014, 7.272], [-1.978, 2.022, 7.321], [-1.936, 5.914, 7.33], [-4.057, 10.104, 8.691], [-0.106, 10.019, 8.713], [0.098, 2.103, 8.828], [-3.949, 5.882, 8.851], [0.016, 5.84, 9.021], [-3.923, 8.066, 9.841], [-0.092, 7.991, 9.993], [-7.862, 4.079, 10.037], [-4.124, 3.874, 10.284], [0.208, 3.828, 10.548], [1.991, 8.54, 11.042], [-2.078, 8.369, 11.206], [-5.491, 7.591, 11.507], [-2.367, 2.784, 11.595], [-6.104, 3.81, 11.688], [-4.854, 5.791, 12.754], [-2.576, 9.892, 12.756], [1.017, 5.313, 12.82], [-0.756, 3.616, 12.822], [-2.903, 7.124, 12.854], [1.344, 7.623, 12.917], [-0.871, 1.216, 13.011], [-2.736, 4.719, 13.536], [-0.64, 8.79, 13.539], [-4.64, 10.664, 13.572], [1.262, 2.708, 13.619], [-4.909, 8.263, 13.646], [-6.93, 4.295, 13.704], [-2.836, 2.211, 13.75], [-0.899, 6.242, 13.772], [-2.452, 8.123, 14.903], [-2.172, 10.501, 14.917], [-4.315, 6.463, 14.97], [-4.443, 4.157, 14.978], [1.554, 6.084, 14.981], [-0.287, 4.452, 14.993], [1.723, 8.438, 15.038], [-0.431, 2.114, 15.058], [-4.512, 9.108, 15.772], [-0.539, 7.118, 15.798], [-2.541, 3.128, 15.808], [-6.512, 5.078, 15.811], [-0.286, 9.565, 15.872], [1.706, 3.554, 15.877], [-2.336, 5.574, 15.879], [3.703, 7.554, 15.887], [-4.737, 5.717, 17.111], [-0.736, 3.705, 17.123], [-2.72, 9.709, 17.067], [1.26, 7.692, 17.128], [-4.901, 3.362, 17.143], [-0.909, 1.341, 17.182], [-2.909, 7.374, 17.131], [1.09, 5.35, 17.158], [-2.641, 4.73, 17.972], [1.358, 2.728, 17.975], [-0.637, 8.734, 17.969], [3.37, 6.715, 17.971], [-6.863, 4.265, 18.034], [-2.863, 2.266, 18.043], [-4.864, 8.277, 18.026], [-0.868, 6.271, 18.03], [-4.431, 4.126, 19.256], [-0.437, 2.12, 19.274], [-2.437, 8.141, 19.243], [1.554, 6.128, 19.26], [-2.266, 10.477, 19.304], [1.735, 8.469, 19.333], [-4.268, 6.478, 19.3], [-0.266, 4.466, 19.321], [-6.534, 5.109, 20.129], [-2.526, 3.088, 20.148], [-4.545, 9.127, 20.126], [-0.531, 7.107, 20.133], [-0.298, 9.566, 20.188], [3.688, 7.546, 20.187], [-2.296, 5.56, 20.178], [1.688, 3.55, 20.196]]}, "structure_relaxed_in_r2scan": {"lattice_angstrom": [[4.002, 8.004, 0.0], [-8.004, 4.002, 0.0], [-1.295, -2.289, 37.574]], "species": ["Si", "Co", "Co", "Co", "Si", "Co", "Si", "Si", "Si", "Co", "Si", "Co", "Si", "Co", "Si", "Co", "Co", "Co", "Si", "Co", "Si", "Co", "Si", "Si", "P", "Si", "Co", "Co", "Si", "Co", "Co", "Si", "P", "P", "In", "P", "P", "In", "In", "In", "In", "In", "P", "P", "P", "P", "P", "Ga", "Ga", "Ga", "Ga", "Ga", "P", "P", "P", "P", "P", "In", "In", "In", "In", "In", "P", "P", "P", "P", "P", "Ga", "Ga", "Ga", "Ga", "Ga", "P", "P", "P", "P", "P", "In", "In", "In", "In", "In", "P", "P", "P", "P", "P", "Ga", "Ga", "Ga", "Ga", "Ga", "P", "P", "P", "P", "P", "In", "In", "In", "In", "In", "P", "P", "P", "P", "P", "Ga", "Ga", "Ga", "Ga", "Ga", "P", "P", "P", "P", "P", "Co", "Co", "Si", "Co", "Si", "Co", "Si", "Si", "Si", "Si", "Si", "Co", "Co", "Co", "Co", "Co", "Si", "Si", "Co", "Co", "Si", "Si", "Co", "Si", "Si", "Si", "Si", "Co", "Co", "Co", "Co", "Co", "Co", "Co", "Co", "Si", "Si", "Si", "Si", "Si", "Si", "Si", "Si", "Co", "Co", "Co", "Co", "Co", "Co", "Co", "Co", "Si", "Si", "Si", "Si", "Si", "Si", "Si", "Si", "Co", "Co", "Co", "Co"], "cartesian_positions_angstrom": [[-1.617, 9.67, -16.142], [-3.426, 7.997, -16.165], [0.574, 5.965, -16.137], [-5.428, 4.031, -16.142], [-3.607, 5.663, -16.105], [-1.449, 1.998, -16.13], [2.376, 7.636, -16.091], [0.388, 3.618, -16.066], [-1.322, 7.009, -15.32], [-5.616, 6.599, -15.299], [-3.374, 3.035, -15.292], [-3.604, 10.604, -15.296], [-5.341, 8.962, -15.232], [0.426, 8.573, -15.218], [-7.33, 5.022, -15.236], [-1.582, 4.512, -15.181], [-1.218, 10.439, -14.046], [-3.029, 6.404, -14.013], [-2.922, 8.814, -14.043], [2.805, 8.48, -14.009], [-4.898, 4.994, -13.936], [0.851, 4.374, -13.916], [0.988, 6.68, -13.869], [-0.972, 2.74, -13.828], [0.637, 9.424, -13.177], [-3.349, 11.34, -13.176], [-0.932, 7.838, -13.136], [-5.01, 9.773, -13.043], [-1.108, 5.436, -13.086], [-3.276, 3.686, -13.012], [-6.965, 5.706, -12.978], [-3.907, 7.654, -12.314], [1.876, 3.732, -12.05], [-5.476, 3.817, -11.949], [2.358, 7.962, -11.545], [-1.876, 4.154, -11.354], [-1.997, 7.975, -11.188], [-6.134, 5.853, -10.117], [1.989, 5.604, -10.069], [-1.968, 10.093, -9.865], [-1.887, 2.08, -9.819], [-2.05, 5.983, -9.646], [-4.049, 10.0, -8.4], [-4.171, 6.018, -8.354], [-3.956, 2.07, -8.336], [0.093, 5.968, -8.34], [0.081, 2.014, -8.273], [-4.034, 4.034, -7.007], [-3.997, 8.02, -7.046], [-0.02, -0.022, -7.038], [0.048, 4.022, -6.98], [0.039, 8.018, -7.062], [-6.029, 3.989, -5.71], [2.038, 4.015, -5.69], [2.004, 8.011, -5.716], [-2.002, 4.012, -5.726], [-1.98, 7.993, -5.753], [-2.001, 10.005, -4.164], [-6.003, 6.003, -4.164], [2.001, 6.003, -4.164], [-2.001, 2.001, -4.164], [-2.001, 6.003, -4.164], [0.0, 10.005, -2.616], [-4.002, 6.003, -2.616], [-4.002, 10.005, -2.616], [0.0, 2.001, -2.616], [0.0, 6.003, -2.616], [-4.002, 4.002, -1.308], [-4.002, 8.004, -1.308], [0.0, 0.0, -1.308], [0.0, 4.002, -1.308], [0.0, 8.004, -1.308], [-6.003, 4.002, 0.0], [2.001, 4.002, 0.0], [2.001, 8.004, 0.0], [-2.001, 4.002, 0.0], [-2.001, 8.004, 0.0], [-2.001, 10.005, 1.549], [-6.003, 6.003, 1.549], [2.001, 6.003, 1.549], [-2.001, 2.001, 1.549], [-2.001, 6.003, 1.549], [0.0, 10.005, 3.098], [-4.002, 6.003, 3.098], [-4.002, 10.005, 3.098], [0.0, 2.001, 3.098], [0.0, 6.003, 3.098], [-4.002, 4.002, 4.406], [-4.002, 8.004, 4.406], [0.0, 0.0, 4.406], [0.0, 4.002, 4.406], [0.0, 8.004, 4.406], [-6.008, 4.043, 5.675], [2.005, 4.02, 5.712], [1.983, 8.033, 5.733], [-1.986, 3.986, 5.704], [-1.998, 7.937, 5.728], [-2.058, 10.019, 7.146], [-5.94, 6.02, 7.264], [1.874, 6.022, 7.271], [-1.979, 2.032, 7.321], [-1.93, 5.92, 7.329], [-4.061, 10.108, 8.682], [-0.106, 10.057, 8.723], [0.091, 2.108, 8.838], [-3.949, 5.892, 8.84], [0.01, 5.843, 9.015], [-3.902, 8.075, 9.823], [-0.101, 8.005, 9.947], [-7.854, 4.076, 10.033], [-4.112, 3.914, 10.307], [0.229, 3.81, 10.597], [1.976, 8.53, 11.041], [-2.068, 8.363, 11.194], [-5.446, 7.581, 11.506], [-2.342, 2.749, 11.604], [-6.12, 3.804, 11.694], [-4.838, 5.774, 12.747], [-2.58, 9.901, 12.747], [1.025, 5.329, 12.839], [-0.749, 3.593, 12.828], [-2.893, 7.115, 12.834], [1.345, 7.621, 12.94], [-0.89, 1.194, 13.045], [-2.732, 4.716, 13.545], [-0.643, 8.759, 13.572], [-4.646, 10.655, 13.59], [1.271, 2.712, 13.627], [-4.918, 8.26, 13.61], [-6.934, 4.281, 13.675], [-2.861, 2.204, 13.723], [-0.908, 6.23, 13.779], [-2.475, 8.114, 14.883], [-2.183, 10.502, 14.935], [-4.323, 6.474, 14.976], [-4.461, 4.174, 14.983], [1.542, 6.09, 14.995], [-0.28, 4.452, 15.002], [1.725, 8.449, 15.062], [-0.444, 2.115, 15.051], [-4.509, 9.108, 15.776], [-0.538, 7.122, 15.807], [-2.55, 3.132, 15.803], [-6.511, 5.088, 15.804], [-0.292, 9.556, 15.862], [1.718, 3.559, 15.86], [-2.345, 5.584, 15.863], [3.712, 7.538, 15.869], [-4.72, 5.725, 17.116], [-0.724, 3.707, 17.128], [-2.706, 9.711, 17.078], [1.281, 7.703, 17.144], [-4.896, 3.368, 17.146], [-0.905, 1.342, 17.187], [-2.905, 7.379, 17.147], [1.09, 5.353, 17.171], [-2.639, 4.731, 17.97], [1.355, 2.729, 17.972], [-0.643, 8.738, 17.969], [3.363, 6.716, 17.966], [-6.873, 4.278, 18.014], [-2.873, 2.282, 18.027], [-4.872, 8.284, 18.016], [-0.878, 6.291, 18.012], [-4.441, 4.125, 19.27], [-0.451, 2.117, 19.288], [-2.455, 8.144, 19.266], [1.538, 6.124, 19.283], [-2.267, 10.484, 19.308], [1.733, 8.471, 19.334], [-4.275, 6.479, 19.31], [-0.27, 4.471, 19.322], [-6.539, 5.101, 20.125], [-2.524, 3.088, 20.14], [-4.538, 9.121, 20.119], [-0.527, 7.108, 20.121], [-0.294, 9.558, 20.18], [3.696, 7.53, 20.172], [-2.286, 5.552, 20.172], [1.689, 3.537, 20.193]]}}, {"contact_face": "(100)", "contact_strains_percent": [2.1, 2.1], "area_angstrom2": 80.1, "formula": "Co57Ga20In20P43Si55", "electron_barrier_eV": 0.8, "hole_barrier_eV": 0.94, "interface_energy_J_per_m2": null, "rough_electron_barriers_at_the_semiconductors_upper_and_lower_faces_from_the_field_in_its_middle_eV": [0.55, 1.04], "k_mesh": [4, 4, 1], "largest_force_eV_per_angstrom": 0.037, "relaxation_settled": true, "thickest_mixed_layer_angstrom": 0.0, "contact_atoms": 112, "contact_atoms_over_3.6_angstrom_from_the_semiconductors": 80, "structure_from_the_learned_potential": {"lattice_angstrom": [[4.002, 8.004, 0.0], [-8.004, 4.002, 0.0], [-2.904, 3.408, 38.821]], "species": ["Co", "Co", "Co", "Si", "Co", "Si", "Si", "Si", "Si", "Co", "Si", "Co", "Co", "Si", "Si", "Co", "Co", "Co", "Si", "Co", "Co", "Si", "Si", "Si", "Si", "Co", "Co", "Si", "Si", "Si", "Co", "Co", "Co", "P", "P", "P", "In", "In", "In", "In", "In", "P", "P", "P", "P", "P", "Ga", "Ga", "Ga", "Ga", "Ga", "P", "P", "P", "P", "P", "In", "In", "In", "In", "In", "P", "P", "P", "P", "P", "Ga", "Ga", "Ga", "Ga", "Ga", "P", "P", "P", "P", "P", "In", "In", "In", "In", "In", "P", "P", "P", "P", "P", "Ga", "Ga", "Ga", "Ga", "Ga", "P", "P", "P", "P", "P", "In", "In", "In", "In", "In", "P", "P", "P", "P", "P", "Ga", "Ga", "Ga", "Ga", "P", "Ga", "P", "P", "P", "P", "Co", "Co", "Si", "Si", "Co", "Co", "Si", "Co", "Si", "Si", "Co", "Si", "Co", "Si", "Co", "Co", "Co", "Si", "Co", "Co", "Si", "Si", "Si", "Si", "Si", "Co", "Si", "Si", "Co", "Co", "Co", "Co", "Co", "Co", "Co", "Si", "Si", "Si", "Si", "Si", "Si", "Si", "Si", "Co", "Co", "Co", "Co", "Co", "Co", "Co", "Co", "Si", "Si", "Si", "Si", "Si", "Si", "Si", "Si", "Co", "Co", "Co", "Co", "Co", "Co", "Co", "Co", "Si", "Si", "Si", "Si", "Si", "Si", "Si", "Si", "Co", "Co", "Co", "Co"], "cartesian_positions_angstrom": [[-0.352, 8.74, -15.6], [-2.329, 4.725, -15.584], [-6.332, 6.741, -15.568], [-4.697, 4.901, -15.519], [-4.341, 10.733, -15.548], [1.332, 6.887, -15.512], [-0.682, 2.902, -15.506], [-2.705, 8.923, -15.506], [-1.306, 6.618, -14.714], [-3.774, 6.847, -14.714], [-3.29, 2.638, -14.697], [-1.728, 0.854, -14.67], [0.23, 4.869, -14.662], [-7.291, 4.623, -14.651], [-5.31, 8.619, -14.63], [-5.766, 2.87, -14.63], [-1.89, 8.404, -13.473], [0.113, 2.444, -13.452], [0.428, 8.315, -13.459], [-3.898, 4.461, -13.451], [2.09, 6.457, -13.396], [-5.547, 6.228, -13.232], [-3.563, 10.316, -13.216], [-1.559, 4.216, -13.194], [-2.878, 6.338, -12.676], [-2.434, 2.247, -12.559], [-4.297, 8.194, -12.532], [-4.792, 2.605, -12.523], [-0.83, 0.518, -12.492], [0.868, 4.486, -12.486], [-0.519, 6.285, -12.491], [-6.479, 4.227, -12.398], [-0.351, 8.714, -11.43], [1.327, 7.31, -11.391], [-2.491, 8.264, -11.255], [-5.738, 7.937, -10.903], [-2.043, 2.331, -10.063], [-2.087, 10.639, -10.013], [-6.103, 5.603, -10.02], [-1.801, 5.942, -9.997], [2.052, 5.928, -9.388], [-4.049, 2.036, -8.46], [-3.959, 5.917, -8.494], [-0.068, 1.985, -8.39], [-3.818, 10.077, -8.208], [-0.082, 5.988, -8.143], [-3.971, 4.004, -7.076], [-3.943, 7.916, -7.094], [-0.011, 0.071, -6.959], [-0.01, 3.925, -6.978], [-0.042, 8.089, -7.026], [-5.969, 4.026, -5.718], [2.043, 3.985, -5.753], [1.968, 8.019, -5.71], [-2.014, 3.979, -5.7], [-2.012, 8.003, -5.704], [-2.001, 10.005, -4.164], [-6.003, 6.003, -4.164], [2.001, 6.003, -4.164], [-2.001, 2.001, -4.164], [-2.001, 6.003, -4.164], [0.0, 10.005, -2.616], [-4.002, 6.003, -2.616], [-4.002, 10.005, -2.616], [0.0, 2.001, -2.616], [0.0, 6.003, -2.616], [-4.002, 4.002, -1.308], [-4.002, 8.004, -1.308], [0.0, 0.0, -1.308], [0.0, 4.002, -1.308], [0.0, 8.004, -1.308], [-6.003, 4.002, 0.0], [2.001, 4.002, 0.0], [2.001, 8.004, 0.0], [-2.001, 4.002, 0.0], [-2.001, 8.004, 0.0], [-2.001, 10.005, 1.549], [-6.003, 6.003, 1.549], [2.001, 6.003, 1.549], [-2.001, 2.001, 1.549], [-2.001, 6.003, 1.549], [0.0, 10.005, 3.098], [-4.002, 6.003, 3.098], [-4.002, 10.005, 3.098], [0.0, 2.001, 3.098], [0.0, 6.003, 3.098], [-4.002, 4.002, 4.406], [-4.002, 8.004, 4.406], [0.0, 0.0, 4.406], [0.0, 4.002, 4.406], [0.0, 8.004, 4.406], [-5.996, 4.023, 5.722], [2.01, 3.981, 5.674], [2.005, 8.028, 5.722], [-2.018, 3.984, 5.73], [-2.005, 7.983, 5.755], [2.041, 5.984, 7.187], [-2.045, 10.035, 7.249], [-6.036, 6.03, 7.268], [-1.889, 2.01, 7.307], [-2.06, 5.954, 7.308], [0.05, 5.618, 8.667], [0.01, 9.795, 8.75], [-4.021, 10.19, 8.83], [-4.101, 6.306, 8.847], [0.062, 1.942, 8.93], [-0.01, 7.632, 9.715], [-3.829, 8.285, 10.1], [-7.943, 4.023, 10.291], [0.166, 3.852, 10.345], [-4.169, 2.902, 10.652], [-4.553, 5.261, 10.893], [-1.807, 7.888, 11.148], [-2.13, 4.021, 11.162], [1.701, 8.052, 11.212], [-4.818, 7.922, 12.3], [-2.579, 5.804, 12.425], [-0.924, 9.863, 12.445], [-6.458, 3.614, 12.46], [-2.574, 1.808, 12.472], [1.065, 3.941, 12.549], [3.316, 7.809, 12.591], [-0.309, 5.689, 12.646], [-5.31, 5.791, 13.166], [0.159, 1.91, 13.192], [2.182, 5.932, 13.289], [-1.48, 3.593, 13.328], [-3.886, 3.98, 13.388], [0.701, 7.705, 13.386], [-1.837, 7.942, 13.412], [-3.428, 9.674, 13.47], [-5.261, 8.076, 14.608], [-7.198, 4.167, 14.611], [-3.57, 6.329, 14.611], [-3.275, 2.126, 14.646], [-1.214, 6.148, 14.678], [-1.626, 10.323, 14.683], [2.451, 8.337, 14.689], [0.354, 4.281, 14.698], [-6.212, 6.069, 15.425], [-2.225, 4.046, 15.491], [-4.68, 4.312, 15.528], [-4.254, 10.031, 15.498], [-0.187, 8.059, 15.506], [-0.678, 2.286, 15.545], [1.33, 6.271, 15.557], [-2.697, 8.258, 15.571], [3.185, 7.85, 16.786], [1.179, 3.836, 16.778], [-0.83, 9.849, 16.78], [-2.831, 5.839, 16.768], [-2.476, 1.672, 16.836], [-0.471, 5.672, 16.844], [-6.481, 3.678, 16.818], [-4.49, 7.658, 16.822], [0.159, 1.933, 17.646], [2.157, 5.934, 17.654], [-3.854, 3.936, 17.644], [-1.847, 7.933, 17.655], [0.613, 7.709, 17.713], [-1.395, 3.705, 17.704], [-3.394, 9.712, 17.701], [-5.392, 5.706, 17.696], [-7.248, 4.135, 18.932], [-5.25, 8.133, 18.932], [-3.251, 2.138, 18.936], [-1.248, 6.134, 18.939], [2.41, 8.313, 18.992], [0.407, 4.304, 18.988], [-1.593, 10.311, 18.987], [-3.594, 6.307, 18.986], [-4.223, 10.044, 19.807], [-6.225, 6.041, 19.805], [-0.222, 8.044, 19.815], [-2.223, 4.042, 19.812], [-0.682, 2.271, 19.86], [1.32, 6.271, 19.86], [-4.678, 4.27, 19.861], [-2.678, 8.271, 19.858], [3.178, 7.842, 21.085], [1.179, 3.838, 21.087], [-0.817, 9.846, 21.091], [-2.821, 5.841, 21.09], [-2.48, 1.672, 21.157], [-0.476, 5.673, 21.156], [-6.478, 3.67, 21.139], [-4.475, 7.668, 21.144], [0.152, 1.943, 21.971], [2.158, 5.935, 21.959], [-3.835, 3.933, 21.97], [-1.837, 7.934, 21.972], [0.603, 7.718, 22.022], [-1.394, 3.703, 22.02], [-3.379, 9.706, 22.009], [-5.39, 5.708, 22.007]]}, "structure_relaxed_in_r2scan": {"lattice_angstrom": [[4.002, 8.004, 0.0], [-8.004, 4.002, 0.0], [-2.905, 3.418, 38.824]], "species": ["Co", "Co", "Co", "Si", "Co", "Si", "Si", "Si", "Si", "Co", "Si", "Co", "Co", "Si", "Si", "Co", "Co", "Co", "Si", "Co", "Co", "Si", "Si", "Si", "Si", "Co", "Co", "Si", "Si", "Si", "Co", "Co", "Co", "P", "P", "P", "In", "In", "In", "In", "In", "P", "P", "P", "P", "P", "Ga", "Ga", "Ga", "Ga", "Ga", "P", "P", "P", "P", "P", "In", "In", "In", "In", "In", "P", "P", "P", "P", "P", "Ga", "Ga", "Ga", "Ga", "Ga", "P", "P", "P", "P", "P", "In", "In", "In", "In", "In", "P", "P", "P", "P", "P", "Ga", "Ga", "Ga", "Ga", "Ga", "P", "P", "P", "P", "P", "In", "In", "In", "In", "In", "P", "P", "P", "P", "P", "Ga", "Ga", "Ga", "Ga", "P", "Ga", "P", "P", "P", "P", "Co", "Co", "Si", "Si", "Co", "Co", "Si", "Co", "Si", "Si", "Co", "Si", "Co", "Si", "Co", "Co", "Co", "Si", "Co", "Co", "Si", "Si", "Si", "Si", "Si", "Co", "Si", "Si", "Co", "Co", "Co", "Co", "Co", "Co", "Co", "Si", "Si", "Si", "Si", "Si", "Si", "Si", "Si", "Co", "Co", "Co", "Co", "Co", "Co", "Co", "Co", "Si", "Si", "Si", "Si", "Si", "Si", "Si", "Si", "Co", "Co", "Co", "Co", "Co", "Co", "Co", "Co", "Si", "Si", "Si", "Si", "Si", "Si", "Si", "Si", "Co", "Co", "Co", "Co"], "cartesian_positions_angstrom": [[-0.343, 8.728, -15.599], [-2.331, 4.697, -15.569], [-6.329, 6.702, -15.565], [-4.696, 4.896, -15.524], [-4.339, 10.725, -15.538], [1.328, 6.865, -15.521], [-0.686, 2.889, -15.508], [-2.715, 8.918, -15.52], [-1.3, 6.59, -14.734], [-3.778, 6.862, -14.712], [-3.287, 2.624, -14.71], [-1.721, 0.851, -14.672], [0.228, 4.851, -14.664], [-7.287, 4.62, -14.673], [-5.332, 8.604, -14.642], [-5.769, 2.865, -14.627], [-1.91, 8.359, -13.49], [0.111, 2.426, -13.434], [0.42, 8.278, -13.487], [-3.908, 4.44, -13.448], [2.084, 6.454, -13.393], [-5.558, 6.211, -13.231], [-3.583, 10.299, -13.228], [-1.57, 4.199, -13.196], [-2.901, 6.327, -12.699], [-2.421, 2.196, -12.549], [-4.299, 8.177, -12.535], [-4.805, 2.579, -12.549], [-0.819, 0.474, -12.528], [0.875, 4.479, -12.51], [-0.564, 6.259, -12.472], [-6.483, 4.198, -12.413], [-0.382, 8.677, -11.481], [1.334, 7.337, -11.379], [-2.497, 8.255, -11.258], [-5.761, 7.964, -10.89], [-2.094, 2.217, -10.053], [-2.075, 10.617, -10.029], [-6.099, 5.594, -10.056], [-1.762, 5.977, -10.026], [2.063, 5.95, -9.377], [-4.065, 2.07, -8.405], [-3.947, 5.902, -8.515], [-0.062, 1.978, -8.406], [-3.807, 10.083, -8.201], [-0.071, 5.999, -8.137], [-3.964, 4.021, -7.054], [-3.942, 7.912, -7.115], [-0.009, 0.078, -6.961], [-0.006, 3.92, -6.992], [-0.048, 8.093, -7.016], [-5.973, 4.03, -5.707], [2.045, 3.985, -5.756], [1.968, 8.02, -5.709], [-2.001, 3.986, -5.692], [-2.02, 8.003, -5.703], [-2.001, 10.005, -4.164], [-6.003, 6.003, -4.164], [2.001, 6.003, -4.164], [-2.001, 2.001, -4.164], [-2.001, 6.003, -4.164], [0.0, 10.005, -2.616], [-4.002, 6.003, -2.616], [-4.002, 10.005, -2.616], [0.0, 2.001, -2.616], [0.0, 6.003, -2.616], [-4.002, 4.002, -1.308], [-4.002, 8.004, -1.308], [0.0, 0.0, -1.308], [0.0, 4.002, -1.308], [0.0, 8.004, -1.308], [-6.003, 4.002, 0.0], [2.001, 4.002, 0.0], [2.001, 8.004, 0.0], [-2.001, 4.002, 0.0], [-2.001, 8.004, 0.0], [-2.001, 10.005, 1.549], [-6.003, 6.003, 1.549], [2.001, 6.003, 1.549], [-2.001, 2.001, 1.549], [-2.001, 6.003, 1.549], [0.0, 10.005, 3.098], [-4.002, 6.003, 3.098], [-4.002, 10.005, 3.098], [0.0, 2.001, 3.098], [0.0, 6.003, 3.098], [-4.002, 4.002, 4.406], [-4.002, 8.004, 4.406], [0.0, 0.0, 4.406], [0.0, 4.002, 4.406], [0.0, 8.004, 4.406], [-5.994, 4.026, 5.724], [2.008, 3.996, 5.673], [2.005, 8.036, 5.718], [-2.017, 3.989, 5.73], [-2.007, 7.99, 5.757], [2.056, 5.999, 7.194], [-2.05, 10.034, 7.268], [-6.034, 6.042, 7.266], [-1.885, 2.013, 7.315], [-2.053, 5.96, 7.318], [0.06, 5.658, 8.672], [0.025, 9.804, 8.752], [-4.022, 10.217, 8.849], [-4.1, 6.327, 8.847], [0.072, 1.955, 8.93], [0.014, 7.655, 9.752], [-3.831, 8.299, 10.11], [-7.8, 4.053, 10.324], [0.171, 3.882, 10.33], [-4.12, 2.924, 10.65], [-4.608, 5.248, 10.873], [-1.809, 7.884, 11.149], [-2.102, 4.004, 11.191], [1.784, 8.08, 11.183], [-4.779, 7.912, 12.344], [-2.595, 5.8, 12.395], [-0.883, 9.896, 12.429], [-6.447, 3.619, 12.414], [-2.545, 1.779, 12.483], [1.083, 3.934, 12.553], [3.315, 7.773, 12.616], [-0.32, 5.687, 12.67], [-5.308, 5.804, 13.149], [0.153, 1.896, 13.201], [2.162, 5.924, 13.281], [-1.456, 3.582, 13.322], [-3.906, 3.968, 13.376], [0.68, 7.702, 13.385], [-1.815, 7.956, 13.4], [-3.452, 9.651, 13.446], [-5.268, 8.063, 14.596], [-7.189, 4.14, 14.602], [-3.565, 6.31, 14.597], [-3.271, 2.113, 14.638], [-1.228, 6.138, 14.679], [-1.615, 10.317, 14.659], [2.447, 8.328, 14.682], [0.352, 4.279, 14.71], [-6.212, 6.061, 15.428], [-2.232, 4.039, 15.477], [-4.683, 4.308, 15.514], [-4.258, 10.031, 15.489], [-0.194, 8.054, 15.504], [-0.656, 2.272, 15.532], [1.335, 6.256, 15.54], [-2.704, 8.261, 15.545], [3.182, 7.856, 16.783], [1.182, 3.846, 16.788], [-0.832, 9.861, 16.779], [-2.835, 5.85, 16.768], [-2.474, 1.676, 16.832], [-0.475, 5.677, 16.845], [-6.48, 3.67, 16.824], [-4.486, 7.654, 16.83], [0.162, 1.928, 17.64], [2.155, 5.931, 17.65], [-3.854, 3.933, 17.637], [-1.848, 7.933, 17.644], [0.606, 7.705, 17.695], [-1.402, 3.699, 17.682], [-3.405, 9.706, 17.685], [-5.4, 5.698, 17.681], [-7.248, 4.12, 18.939], [-5.245, 8.12, 18.94], [-3.247, 2.125, 18.937], [-1.246, 6.122, 18.942], [2.411, 8.309, 18.99], [0.408, 4.299, 18.99], [-1.593, 10.305, 18.986], [-3.592, 6.3, 18.987], [-4.223, 10.045, 19.8], [-6.222, 6.041, 19.798], [-0.222, 8.044, 19.807], [-2.221, 4.043, 19.8], [-0.672, 2.276, 19.846], [1.329, 6.273, 19.848], [-4.665, 4.272, 19.844], [-2.669, 8.272, 19.847], [3.17, 7.855, 21.097], [1.177, 3.847, 21.101], [-0.821, 9.855, 21.099], [-2.821, 5.85, 21.102], [-2.483, 1.672, 21.154], [-0.477, 5.671, 21.151], [-6.476, 3.668, 21.136], [-4.477, 7.667, 21.147], [0.15, 1.938, 21.96], [2.157, 5.93, 21.951], [-3.838, 3.93, 21.956], [-1.84, 7.926, 21.965], [0.585, 7.713, 22.012], [-1.403, 3.692, 22.009], [-3.392, 9.699, 21.99], [-5.399, 5.699, 21.994]]}}], "notes_on_the_results": {"why_null": "Values of interface_energy_J_per_m2 and interface_energy_with_no_reservoir_J_per_m2 that aren't known to be sound are left out.", "notes": ["in cell 1 the two interfaces together are rich in the semiconductor's anions, as the search could choose among a face's endings and add atoms; a real contact with fewer to draw on could have another barrier", "the search could add or remove atoms at the chemical potentials given, as if from a reservoir", "along (001) this ordered alloy is a stack of pure planes, and the search tried only three of each face's four endings, so which parent compound's layer meets the contact, and a surplus of up to a plane, may come from that limit or from only a slight preference"]}, "run_times": ["structure search with the learned potential PET-MAD, 2 runs (180 to 195 atoms): 935 to 961 s each on 16 vCPUs (AMD EPYC).", "r²SCAN relaxation in our DFT code, 2 runs (180 to 195 atoms): 135 to 214 s each on 16 vCPUs (AMD EPYC).", "r²SCAN single point in our DFT code (180 atoms): 2,393 s on 16 vCPUs (Intel Xeon).", "r²SCAN single point in our DFT code (195 atoms): 211 s on 60 vCPUs (Intel Xeon)."]}